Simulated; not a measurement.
{"formula": "Pb2TcF8", "space_group": "C2/m", "property": "electric field gradients and quadrupole couplings", "method": {"name": "r²SCAN", "program": "dft", "known_error": "In our tests on 74 crystals, none a known magnet or with a U, 83 quadrupole couplings lay typically 10% from the measured ones, but small ones can be far off, and in four salts with nearly degenerate d orbitals Fe's Mössbauer splittings were mostly 1.6 to 3 times too large."}, "notes": ["The gradients are for atoms at rest. Vzz is the tensor's principal value of largest size. A coupling is the size of eQVzz/h, for the isotope's tabulated quadrupole moment Q (Stone, IAEA, INDC(NDS)-0833, 2021). A site's number counts its element's sites in the structure's order.", "Spin–orbit coupling is left out, which can move the gradients at and beside Pb. In our tests it moved some heavy elements' by next to nothing, and Bi's in Bi₂Se₃ by over half.", "We haven't compared a gradient at Pb with measurement, so the known error doesn't cover it.", "The gradients are those of the magnetic state, whose order, uneven filling of the orbitals or slight distortion can give a site a gradient or an asymmetry that the structure's symmetry forbids. Where it makes a site's atoms differ, the largest is given. An NQR line leaves out the hyperfine field of that order, which would split it.", "The remaining notes are on the crystal's structure and ground state.", "r²SCAN can choose the wrong magnetic order, or give one to a crystal that really has none."], "caution": "Some of these results are doubtful; see the notes after them.", "structure": {"cell": {"a": 10.436, "b": 7.655, "c": 4.773, "beta": 108.97}, "sites": [["Pb", "4i", 0.3429, 0, 0.6547], ["Tc", "2a", 0, 0, 0], ["F", "4i", 0.12, 0, 0.7686], ["F", "4i", 0.4182, 0, 0.1849], ["F", "8j", 0.1171, 0.1793, 0.2474]], "relaxed_in": "r²SCAN", "starting_structure": "a calculated one from the Alexandria database"}, "values": {"sites": {"Pb": {"Vzz_1e21_V_per_m2": 16.5, "asymmetry": 0.85}, "Tc": {"Vzz_1e21_V_per_m2": -6.76, "asymmetry": 0.06, "Vzz_axis": "towards a neighbouring F", "isotope": "99Tc", "quadrupole_coupling_size_MHz": 21.1, "highest_NQR_line_MHz": 3.51}, "F1": {"Vzz_1e21_V_per_m2": 11.9, "asymmetry": 0.03}, "F2": {"Vzz_1e21_V_per_m2": -4.48, "asymmetry": 0.49}, "F3": {"Vzz_1e21_V_per_m2": 11.6, "asymmetry": 0.32}}}, "ground_state": {"method": "r²SCAN", "program": "dft", "energy_above_hull_meV_per_atom": 0, "magnetic_order": "antiferromagnetic"}, "notes_on_the_results": {"notes": ["By Löwdin's projections, Tc's d orbitals hold 4.76 electrons, and dxy + dx²−y² − (dxz + dyz)/2 − dz² is −0.03, with z along the axis of Vzz. These counts move charge from anions to cations, so they compare only between sites with like neighbours, and to about 0.03 electron. A positive imbalance makes Vzz more positive, but uneven p orbitals, which aren't counted, often outweigh it.", "Where the asymmetry is near 1, Vzz's sign and axis say little.", "The remaining notes are on the crystal's structure and ground state.", "Without a U, the gap in r²SCAN of a compound with moments on an open d shell can be several times too narrow."]}, "run_times": {"this_property": ["r²SCAN single point with electric field gradients (22 atoms, 128 k-points, spin-polarised): 31 s on 16 vCPUs (Intel Xeon).", "r²SCAN single point (22 atoms, 128 k-points, spin-polarised): 18 s on 16 vCPUs (AMD EPYC).", "Together these used 13 vCPU-minutes."]}}